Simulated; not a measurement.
{"formula": "La2CoSb4", "space_group": "P-4m2", "property": "electric field gradients and quadrupole couplings", "method": {"name": "r²SCAN+rVV10", "program": "dft", "known_error": "In our tests on 74 crystals, none a known magnet or with a U, 83 quadrupole couplings lay typically 10% from the measured ones, but small ones can be far off, and in four salts with nearly degenerate d orbitals Fe's Mössbauer splittings were mostly 1.6 to 3 times too large."}, "notes": ["The gradients are for atoms at rest. Vzz is the tensor's principal value of largest size. A coupling is the size of eQVzz/h, for the isotope's tabulated quadrupole moment Q (Stone, IAEA, INDC(NDS)-0833, 2021). A site's number counts its element's sites in the structure's order.", "Spin–orbit coupling is left out, which can move the gradients at and beside Sb. In our tests it moved some heavy elements' by next to nothing, and Bi's in Bi₂Se₃ by over half.", "The remaining notes are on the crystal's structure and ground state.", "r²SCAN puts the magnetic metals Cr, Fe and Co too low in energy beside many of their compounds, so one that has been made can seem unstable, most of all where that element is among its competing phases.", "r²SCAN+rVV10 can give a metal moments that are too large, or that the real one lacks, and can choose the wrong order."], "caution": "Some of these results are doubtful; see the notes after them.", "values": {"sites": {"La": {"Vzz_1e21_V_per_m2": 1.35, "asymmetry": 0.66, "isotope": "139La", "quadrupole_coupling_size_MHz": 6.71, "highest_NQR_line_MHz": 1.37}, "Co": {"Vzz_1e21_V_per_m2": -2.32, "asymmetry": 0.45, "isotope": "59Co", "quadrupole_coupling_size_MHz": 23.6, "highest_NQR_line_MHz": 4.94}, "Sb1": {"Vzz_1e21_V_per_m2": -40.4, "asymmetry": 0.0, "Vzz_axis": "along c", "isotope": "121Sb", "quadrupole_coupling_size_MHz": 531, "highest_NQR_line_MHz": 159}, "Sb2": {"Vzz_1e21_V_per_m2": -42.1, "asymmetry": 0.02, "Vzz_axis": "along c", "isotope": "121Sb", "quadrupole_coupling_size_MHz": 553, "highest_NQR_line_MHz": 166}, "Sb3": {"Vzz_1e21_V_per_m2": 8.53, "asymmetry": 0.03, "Vzz_axis": "along c", "isotope": "121Sb", "quadrupole_coupling_size_MHz": 112, "highest_NQR_line_MHz": 33.6}}}, "structure": {"cell": {"a": 4.422, "c": 9.895}, "sites": [["La", "2g", 0, 0.5, 0.2365], ["Co", "1a", 0, 0, 0], ["Sb", "1c", 0.5, 0.5, 0.5], ["Sb", "1d", 0, 0, 0.5], ["Sb", "2g", 0, 0.5, 0.8767]], "relaxed_in": "r²SCAN+rVV10", "starting_structure": "a calculated one from the Materials Project"}, "ground_state": {"method": "r²SCAN+rVV10", "program": "dft", "energy_above_hull_meV_per_atom": 70, "magnetic_order": "antiferromagnetic"}, "notes_on_the_results": {"notes": ["By Löwdin's projections, Sb1's p orbital along the axis of Vzz holds 1.40 electrons, and the two across it 1.00 each on average; Sb2's p orbital along the axis of Vzz holds 1.40 electrons, and the two across it 0.99 each on average; Sb3's p orbital along the axis of Vzz holds 1.20 electrons, and the two across it 1.26 each on average. These counts move charge from anions to cations, so they compare only between sites with like neighbours, and to about 0.03 electron. In our tests such counts followed large changes of a gradient, but not always those of about 10%.", "At La and Co, a coarser mesh of k-points may change the gradient by up to a quarter, or by 0.04 × 10²¹ V/m² where it is small.", "The gradients are those of the magnetic state, whose order, uneven filling of the orbitals or slight distortion can give a site a gradient or an asymmetry that the structure's symmetry forbids. Where it makes a site's atoms differ, the largest is given. Vzz runs from +7.01 to +8.53 at Sb3 and from +1.03 to +1.35 at La. An NQR line leaves out the hyperfine field of that order, which would split it."]}, "run_times": {"this_property": ["r²SCAN+rVV10 single point with electric field gradients, 2 runs (14 atoms, spin-polarised): 2.5 min (280 k-points) and 3.6 min (528 k-points) on 16 vCPUs (AMD EPYC).", "r²SCAN+rVV10 single point (14 atoms, 280 k-points, spin-polarised): 2.6 min on 16 vCPUs (AMD EPYC).", "Together these used 2.3 vCPU-hours."]}}